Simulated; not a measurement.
{"formula": "SrAlON", "space_group": "Pca2_1", "property": "phonon spectrum", "method": {"name": "harmonic phonons by finite displacements in r²SCAN", "program": "The DFT code for the forces and phonopy 4.13 for the interpolation, with our own scripts for the force constants and sums", "known_error": "In our tests of r²SCAN on insulators without moments, the highest optical frequency at Γ, without any longitudinal shift, was typically 1.3% from the measured one (91 crystals) and the entropy at 298 K 1.2% (62), with nine in ten within about 6 and 4%, but one soft polar mode was 30% too low."}, "notes": ["The force constants are from frozen waves at 8 distinct wavevectors, on a superlattice that is at least 10 Å across.", "The LO–TO splitting is from Born charges and ε∞ found by perturbation theory with r²SCAN.", "The optical frequencies at Γ are without the shift of the longitudinal modes.", "The sums over the modes are given whether or not the crystal survives to each temperature, and leave out anharmonicity and thermal expansion.", "An instability between the calculated wavevectors could be missed, as could a weak one to a uniform strain.", "The Debye temperature is that of a Debye spectrum with the same mean frequency, and can lie far from the usual one, which rests on the sound waves.", "The dispersion's lines are in the reciprocal axes of the conventional cell, and run from Γ up to the wave that doubles the primitive cell. A point with * is interpolated, which is least sure for the lowest branches, and can make a real mode imaginary. At ζ = 0 the longitudinal modes have their shift for that direction.", "Wavevectors q are in the reciprocal axes of the conventional cell.", "The remaining notes are on the crystal's structure and ground state.", "The gap in r²SCAN is typically 20 to 30% too narrow, by our tests."], "structure": {"cell": {"a": 5.831, "b": 7.338, "c": 5.32}, "sites": [["Sr", "4a", 0.0543, 0.1718, 0], ["Al", "4a", 0.086, 0.593, 0.0047], ["O", "4a", 0.0012, 0.1638, 0.4882], ["N", "4a", 0.1367, 0.5443, 0.3428]], "relaxed_in": "r²SCAN", "starting_structure": "a calculated one from the Open Quantum Materials Database"}, "values": {"has_imaginary_modes": false, "highest_frequency_cm-1": 853, "optical_frequencies_at_gamma_cm-1": [65, 79, 103, 110, 110, 130, 138, 142, 148, 152, 155, 193, 204, 234, 237, 240, 248, 261, 290, 300, 329, 331, 341, 376, 382, 404, 409, 438, 439, 501, 506, 526, 542, 555, 555, 579, 623, 715, 717, 733, 734, 769, 789, 790, 814], "highest_longitudinal_frequency_at_gamma_cm-1": 851, "frequencies_at_zone_boundary_cm-1": {"q = (1/2, 0, 0)": [25, 25, 74, 74, 90, 90, 116, 116, 131, 131, 156, 156, 188, 188, 205, 205, 225, 225, 280, 280, 291, 291, 310, 310, 334, 334, 384, 384, 410, 410, 445, 445, 496, 496, 544, 544, 556, 556, 585, 585, 729, 729, 751, 751, 784, 784, 840, 840], "q = (1/2, 1/2, 0)": [38, 38, 91, 91, 107, 107, 126, 126, 137, 137, 152, 152, 193, 193, 206, 206, 234, 234, 266, 266, 303, 303, 313, 313, 339, 339, 380, 380, 411, 411, 425, 425, 483, 483, 537, 537, 572, 572, 603, 603, 730, 730, 753, 753, 784, 784, 830, 830], "q = (0, 1/2, 0)": [61, 65, 66, 77, 105, 120, 120, 128, 132, 136, 157, 159, 159, 164, 210, 226, 228, 235, 238, 262, 266, 278, 282, 329, 339, 341, 379, 389, 400, 410, 428, 442, 492, 504, 525, 544, 562, 587, 633, 664, 715, 717, 734, 746, 769, 788, 789, 828], "q = (1/2, 1/2, 1/2)": [62, 62, 62, 62, 118, 118, 118, 118, 153, 153, 153, 153, 212, 212, 212, 212, 262, 262, 262, 262, 326, 326, 326, 326, 361, 361, 361, 361, 406, 406, 406, 406, 502, 502, 502, 502, 594, 594, 594, 594, 736, 736, 736, 736, 818, 818, 818, 818], "q = (1/2, 0, 1/2)": [71, 71, 71, 71, 104, 104, 104, 104, 152, 152, 152, 152, 214, 214, 214, 214, 257, 257, 257, 257, 324, 324, 324, 324, 361, 361, 361, 361, 402, 402, 402, 402, 530, 530, 530, 530, 570, 570, 570, 570, 736, 736, 736, 736, 820, 820, 820, 820], "q = (0, 0, 1/2)": [77, 77, 84, 84, 105, 105, 105, 105, 141, 141, 151, 151, 185, 185, 222, 222, 241, 241, 251, 251, 297, 297, 317, 317, 344, 344, 365, 365, 389, 389, 479, 479, 491, 491, 537, 537, 576, 576, 580, 580, 719, 719, 738, 738, 795, 795, 843, 843], "q = (0, 1/2, 1/2)": [82, 82, 88, 88, 112, 112, 131, 131, 144, 144, 151, 151, 195, 195, 217, 217, 238, 238, 240, 240, 301, 301, 323, 323, 351, 351, 366, 366, 389, 389, 455, 455, 478, 478, 551, 551, 575, 575, 600, 600, 719, 719, 738, 738, 797, 797, 836, 836]}, "dispersion_cm-1": {"(ζ, 0, 0)": {"ζ = 0": [0, 0, 0, 69, 79, 103, 109, 110, 130, 138, 142, 148, 152, 193, 200, 204, 234, 237, 240, 251, 261, 292, 300, 331, 341, 362, 376, 382, 404, 409, 439, 459, 501, 506, 526, 544, 555, 555, 580, 623, 717, 733, 734, 769, 785, 790, 814, 839], "ζ = 1/4*": [39, 40, 54, 63, 94, 103, 114, 116, 120, 138, 142, 145, 160, 188, 202, 225, 228, 233, 260, 261, 272, 291, 298, 332, 333, 356, 369, 388, 398, 426, 429, 466, 483, 510, 540, 543, 546, 566, 571, 610, 725, 732, 735, 766, 785, 786, 825, 842], "ζ = 1/2": [25, 25, 74, 74, 90, 90, 116, 116, 131, 131, 156, 156, 188, 188, 205, 205, 225, 225, 280, 280, 291, 291, 310, 310, 334, 334, 384, 384, 410, 410, 445, 445, 496, 496, 544, 544, 556, 556, 585, 585, 729, 729, 751, 751, 784, 784, 840, 840]}, "(0, ζ, 0)": {"ζ = 0": [0, 0, 0, 65, 79, 104, 109, 110, 133, 138, 142, 148, 152, 155, 193, 204, 234, 237, 248, 261, 290, 297, 305, 329, 331, 341, 376, 383, 404, 409, 438, 439, 501, 521, 530, 542, 555, 579, 623, 658, 715, 717, 734, 748, 769, 789, 790, 829], "ζ = 1/4*": [33, 39, 69, 75, 95, 102, 115, 117, 133, 136, 146, 154, 159, 162, 201, 214, 229, 230, 252, 263, 282, 284, 290, 329, 337, 340, 380, 384, 403, 408, 433, 441, 496, 514, 526, 543, 558, 583, 629, 661, 715, 717, 734, 747, 769, 789, 790, 829], "ζ = 1/2": [61, 65, 66, 77, 105, 120, 120, 128, 132, 136, 157, 159, 159, 164, 210, 226, 228, 235, 238, 262, 266, 278, 282, 329, 339, 341, 379, 389, 400, 410, 428, 442, 492, 504, 525, 544, 562, 587, 633, 664, 715, 717, 734, 746, 769, 788, 789, 828]}, "(0, 0, ζ)": {"ζ = 0": [0, 0, 0, 65, 79, 103, 109, 111, 130, 142, 145, 148, 155, 190, 199, 204, 234, 237, 240, 248, 274, 290, 300, 329, 341, 353, 382, 387, 404, 409, 438, 458, 501, 506, 526, 542, 555, 555, 579, 623, 715, 724, 733, 769, 789, 790, 814, 851], "ζ = 1/4*": [50, 52, 87, 91, 95, 96, 107, 108, 135, 138, 141, 145, 169, 191, 217, 223, 228, 239, 246, 255, 287, 299, 302, 316, 346, 348, 353, 368, 392, 425, 444, 459, 519, 526, 527, 531, 559, 563, 565, 608, 715, 722, 733, 754, 794, 806, 812, 853], "ζ = 1/2": [77, 77, 84, 84, 105, 105, 105, 105, 141, 141, 151, 151, 185, 185, 222, 222, 241, 241, 251, 251, 297, 297, 317, 317, 344, 344, 365, 365, 389, 389, 479, 479, 491, 491, 537, 537, 576, 576, 580, 580, 719, 719, 738, 738, 795, 795, 843, 843]}}, "density_of_states": {"bin_width_cm-1": 50, "percent_of_modes": [1, 8, 12, 7, 10, 7, 8, 8, 5, 4, 6, 7, 2, 0, 7, 4, 5, 0]}, "mean_frequency_cm-1": 376, "mean_frequency_by_element_cm-1": {"Sr": 132, "Al": 448, "O": 349, "N": 574}, "debye_temperature_of_the_mean_frequency_K": 721, "widest_gap_cm-1": 52, "branch_groups": [{"branches": 40, "range_cm-1": [0, 663], "kinetic_energy_percent": {"Sr": 30, "O": 30, "Al": 26, "N": 14}}, {"branches": 8, "range_cm-1": [715, 853], "kinetic_energy_percent": {"N": 78, "Al": 20}}], "zero_point_energy_meV_per_atom": 69.9, "vibrational_free_energy_meV_per_atom": {"50 K": 70, "100 K": 68, "200 K": 58, "298 K": 41, "600 K": -47, "1000 K": -217}, "vibrational_entropy_J_per_K_mol_atoms": {"50 K": 1.7, "100 K": 5.5, "200 K": 13.4, "298 K": 20.0, "600 K": 34.7, "1000 K": 46.7}, "isochoric_heat_capacity_J_per_K_mol_atoms": {"50 K": 3.4, "100 K": 8.0, "200 K": 14.7, "298 K": 18.5, "600 K": 22.9, "1000 K": 24.1}, "isochoric_specific_heat_at_298_K_J_per_g_K": 0.513, "mean_on_site_force_constant_N_per_m": {"Sr": 116, "Al": 373, "O": 136, "N": 316}, "rms_displacement_along_one_axis_at_298_K_Å": {"Sr": 0.101, "Al": 0.067, "O": 0.105, "N": 0.082}, "rms_displacement_along_one_axis_at_0_K_Å": {"Sr": 0.043, "Al": 0.043, "O": 0.063, "N": 0.054}, "rms_displacement_by_axis_at_298_K_Å": {"Sr": {"a": 0.123, "b": 0.084, "c": 0.091}, "Al": {"a": 0.066, "b": 0.072, "c": 0.062}, "O": {"a": 0.131, "b": 0.076, "c": 0.1}, "N": {"a": 0.068, "b": 0.105, "c": 0.065}}}, "ground_state": {"method": "r²SCAN", "program": "dft", "energy_above_hull_meV_per_atom": 89, "magnetic_order": "none"}, "notes_on_the_results": {"notes": ["The zone's boundary is listed only where a wave doubles the cell. The softest mode there has 81% of its kinetic energy on Sr and 14% on O."]}, "run_times": {"this_property": ["r²SCAN single point (16 atoms, 96 k-points): 18 s on 4 vCPUs (Intel Xeon).", "r²SCAN single point, 108 runs: from 8 s (16 atoms, 96 k-points) to 44 s (32 atoms, 48 k-points) on 16 vCPUs, summing to 41 min.", "r²SCAN DFPT permittivity and Born charges with their ground state (16 atoms, 72 k-points, further k-points of its own for the field's response): 17 s on 16 vCPUs (Intel Xeon).", "phonopy, phonon spectrum and thermal properties from given force constants (16 atoms): 4 s on 4 vCPUs (AMD EPYC).", "phonopy, phonon density of states from given force constants (16 atoms): 2 s on 4 vCPUs (AMD EPYC).", "phonopy, phonon dispersion from given force constants (16 atoms): 3 s on 4 vCPUs (AMD EPYC).", "Together these used 11 vCPU-hours."]}}